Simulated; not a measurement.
{"formula": "Ba3TaP4", "space_group": "Pnma", "property": "orbital make-up of the electronic states", "method": {"name": "r²SCAN+rVV10, with Löwdin's projections of the states", "program": "our DFT code", "known_error": "In our tests on 61 crystals, our DFT code and VASP agreed within 0.05 eV on a centre and 1 point on a share nine times in ten, but another choice of orbitals often changes a share by 10 to 60% of itself, and typically moves a centre by 0.1 eV, or by 0.3 for an early metal's d and 0.7 for a metal's p."}, "notes": ["Our DFT code projects the states on free atoms' orbitals, made orthogonal by Löwdin's method, and our own script averages over energy, so counts and shares are approximate.", "A shell's centre is the mean energy of the middle 80% of its filled states, over all its element's atoms, and its marks are the means around their 10% and 90% points. Its count includes its share of the bonds, so a formally empty shell has one too.", "Energies are from the Fermi level, and states are counted down to −17 eV. A shell may have gaps between its marks, so its centre is a mean and needn't be a level. Weight in a distant band can pull a mark far out, and the centre too.", "Densities of states are of both spins, and are converged to about 5%, except beside narrow peaks and in dips. Those at the Fermi level are averaged over about 0.1 eV, so beside a steep edge they take in its tail.", "The rest of the states lies in shells that aren't named, such as most elements' outer s, or in no orbital, as between the atoms. Most metals' empty p shells aren't projected on, so their neighbours' counts and shares take in part of that weight.", "The empty d shell of Ba is projected on for the shares, and not for the counts.", "The d shell of Ba is wide enough to take in part of the neighbours' states, so its weight at the Fermi level can be too high.", "These states are calculated without spin–orbit coupling, which would split Ba 5p and Ta 5d."], "caution": "Some of these results are doubtful; see the notes after them.", "values": {"filled_shells": {"Ba 5p": {"electrons_per_atom": 6.0, "centre_eV": -13.63, "lower_mark_eV": -14.1, "upper_mark_eV": -12.7}, "Ta 5d": {"electrons_per_atom": 4.0, "centre_eV": -2.88, "lower_mark_eV": null, "upper_mark_eV": -1.2}, "P 3p": {"electrons_per_atom": 4.3, "centre_eV": -2.51, "lower_mark_eV": -4.6, "upper_mark_eV": -1.3}}, "states_at_the_fermi_level_per_eV_per_atom": 0.12, "mean_states_per_eV_per_atom_in_ranges_from_the_fermi_level": {"−1.5 to 0 eV": 0.35, "−0.3 to 0 eV": 0.12, "0 to 0.3 eV": 0.14, "0 to 1.5 eV": 0.4}, "shares_at_the_fermi_level_percent": {"P 3p": 43, "Ta 5d": 27, "Ba 5d": 18, "the rest": 13}, "states_at_the_fermi_level_per_eV_per_atom_of_its_element": {"Ba 5d": 0.056, "Ta 5d": 0.25, "P 3p": 0.1}}, "structure": {"cell": {"a": 8.869, "b": 10.613, "c": 9.811}, "sites": [["Ba", "4c", 0.1547, 0.25, 0.0816], ["Ba", "8d", 0.0476, 0.5449, 0.3088], ["Ta", "4c", 0.2555, 0.25, 0.5253], ["P", "4c", 0.0183, 0.25, 0.4156], ["P", "4c", 0.2035, 0.25, 0.7581], ["P", "8d", 0.1292, 0.5465, 0.9841]], "relaxed_in": "r²SCAN+rVV10", "starting_structure": "a calculated one from the Alexandria database"}, "ground_state": {"method": "r²SCAN+rVV10", "program": "our DFT code", "energy_above_hull_meV_per_atom": 47, "magnetic_order": "none"}, "notes_on_the_results": {"notes": ["Part of Ta 5d lies far down, among the s bands, which pull its lower mark down to −7.3 eV, so that isn't given as a value.", "Averaged over about 0.1 eV, the curve that gives the ranges' means has 0.047 at its own Fermi level, so the figures at the Fermi level depend much on how the states are smeared and sampled.", "Within 1.5 eV of the Fermi level the density of states, per eV and atom and averaged over about 0.1 eV, is highest (0.99) at −1.40 eV. Within 1.5 eV of the Fermi level it is lowest (0.047) at the Fermi level."]}, "run_times": {"this_property": ["Our DFT code, r²SCAN+rVV10 single point with density of states, 2 runs (32 atoms, 4×4×4 k-mesh, 392-point k-mesh for the density of states): 4.6 min each on 16 vCPUs (AMD EPYC).", "Of these, the runs added for the analysis of the shells (methods run: r²SCAN+rVV10) used 74 vCPU-minutes.", "Of these, the runs added for the analysis of the Fermi level (methods run: r²SCAN+rVV10) used 73 vCPU-minutes.", "A calculation may also rest on runs that weren't added for it."]}}